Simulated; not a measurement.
{"formula": "CsCo2AsBr8", "space_group": "R-3", "property": "magnetic ground state among collinear orders", "method": {"name": "r²SCAN+U+rVV10 (U = 2.3 eV on Co)", "program": "dft", "known_error": "On oxides and halides with a U in our tests, it told rightly whether a magnet has a net moment or is an antiferromagnet in 158 of 184, missed measured ordered moments by 0.3 μB on average, and gave an order to 10 of 11 that really have none. Its competing phases and elements may have used any of our builds. Put on one zero, their energies agreed within 0.13 meV per atom in nine of ten, but about one magnetic run in fifty ended in another state."}, "notes": ["The moments are spins alone, and a site's is that within a sphere whose radius is about 0.4 of its atom's shortest bond.", "A label such as Br1 counts that element's sites, in the structure's order.", "In our tests on five chlorides and bromides, the gap in r²SCAN with a U was up to 1.5 eV too narrow."], "caution": "Some of these results are doubtful; see the notes after them.", "structure": {"cell": {"a": 6.634, "c": 28.667}, "sites": [["Cs", "3a", 0, 0, 0], ["Co", "6c", 0, 0, 0.2448], ["As", "3b", 0, 0, 0.5], ["Br", "6c", 0, 0, 0.3265], ["Br", "18f", 0.0209, 0.3368, 0.5537]], "relaxed_in": "r²SCAN+U+rVV10 (U = 2.3 eV on Co)", "starting_structure": "a calculated one from the Alexandria database"}, "values": {"magnetic_order": "antiferromagnetic", "kind_of_order_is_decided_in_this_method": true, "net_moment_μB_per_formula_unit": 0.0, "site_moments_μB": {"Co": [2.56, -2.56], "Br1": [0.06, -0.06]}, "list_of_orders": [{"order": "spins opposed in all of the Co–Co pairs at 5.89 Å and none at 6.36 Å", "energy_meV_per_magnetic_atom": -1.9}, {"order": "the ground state's order (spins opposed in all of the Co–Co pairs at 5.89 Å and all at 6.36 Å)", "energy_meV_per_magnetic_atom": -1.8}, {"order": "spins opposed in 1/3 of the Co–Co pairs at 5.89 Å and 1/3 at 6.36 Å", "energy_meV_per_magnetic_atom": -1.4}, {"order": "spins opposed in 1/3 of the Co–Co pairs at 5.89 Å and 2/3 at 6.36 Å", "energy_meV_per_magnetic_atom": -1.3}, {"order": "parallel spins", "energy_meV_per_magnetic_atom": 0}]}, "ground_state": {"method": "r²SCAN+U+rVV10", "program": "dft", "energy_above_hull_meV_per_atom": 83}, "notes_on_the_results": {"notes": ["By their coarse meshes of k-points, the list's energies can be several meV off.", "Spins are opposed in all of the Co–Co pairs at 5.89 Å and in all at 6.36 Å. The spins form alternating (001) layers, 4.5 to 5.1 Å apart.", "This is the lowest state found from 14 collinear starts. The list's distances and energies, per Co, are from rougher runs with fewer k-points, on the structure relaxed from parallel spins. With the full k-points, and relaxed only where that promised a gain, this state lies 1.8 meV per Co below parallel spins. Relaxing this order promised next to no gain, so its structure is the one to which the parallel start relaxed. The order that is lowest in the list has no final run to set against this one, so the pattern of the opposed spins is in doubt. The list leaves out further states, from −0.3 up.", "The electrons with a U may settle in several states, and this is the lowest that a search found in this cell."]}}